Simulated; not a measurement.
{"step": "SiF4* → SiF3* + F*", "face": "Mo(111)", "about": "Part of a network of reactions for the thermal atomic layer deposition of Mo on itself. The slab was cut from the crystal at rev-vdW-DF2's lattice (a = 3.149 Å), and is 9.7 Å thick, with its lowest 50% of atoms held. In rev-vdW-DF2 its surface energy is 8% above that of the lowest face that was tried, (110). In rev-vdW-DF2's tests of this slab with Cl, CO and an adatom, a finer k-mesh than the energies' moved an energy of adsorption by up to 0.03 eV (1.5%), a wider cell (where the site was the same) by 0.010 eV (0.6%), and more held layers by 0.06 eV (3.7%), where the percentages are of those energies' mean size.", "method": "Plane-wave PAW DFT in our DFT code. rev-vdW-DF2 made the structures and vibrations, from starts that learned potentials proposed, and r²SCAN+rVV10, optB88-vdW and RPBE are single points on those structures. optB88-vdW is close kin to rev-vdW-DF2, so their agreement shows little, and RPBE has no dispersion, so it binds large fragments too weakly. A star marks what is adsorbed. Each fragment is alone in its cell on a clean face, where a film that grows is crowded and rough. Energies are electronic, with no zero-point energy unless they say so. The slab is Mo84, with its lowest 42 atoms held, in a cell of 1.20 nm² by 27.5 Å, with a dipole correction. Its k-mesh is 2×2 shifted for structures and 3×3 shifted for energies, which are extrapolated from a Gaussian smearing of 0.2 eV. Each energy had a search for lower electronic states. rev-vdW-DF2's also tested for a magnet, and the other methods have spin only where it found one. Wavenumbers are with the slab held still, so by the reduced mass the stretch of a bond to one of its atoms is too low, by up to about half where that atom is much the lighter. Reactants and products are each at their lowest found, and apart, from runs that aren't among those timed here. For a metal complex that any cycle doses, a whole silane, H2, O2, O3 and N2O, that is only among the forms in which it lands from the gas. Free molecules and solids were relaxed in rev-vdW-DF2 too, in cells and meshes of their own, and each method has one cutoff for them and the slab. Atoms count as bonded within 1.22 times the sum of their covalent radii plus 0.1 Å, and hollows of different stacking aren't told apart.", "search": "The learned potential PET-MAD began 18 scans and 40 guesses with the bonds half made, and refined the lowest, which it also tried at 24 other places. Another learned potential climbed from 32 copies of the lowest tops. DFT tried 2 of the lowest paths, and a lower one may exist. Moves between sites and conformers are taken to be faster than the step. One calculator jumped between all these structures, which is the likely cause of any warning on its trajectory's energy.", "known_errors": ["Against 15 barriers of small molecules on Ru, Rh, Ir and NiAl, derived from measurements (three are those of functionals that match molecular beams, one of them RPBE), the mean absolute error was 0.41 eV (46% of the mean size) in rev-vdW-DF2, 0.50 (55%) in r²SCAN+rVV10, 0.35 (39%) in optB88-vdW and 0.16 (18%) in RPBE. On average rev-vdW-DF2 put the 7 from the gas 0.56 eV (77%) too low, the 5 splittings on the surface 0.29 eV (31%) too low and the 3 recombinations 0.28 eV (22%) too high. In rev-vdW-DF2, 29 differences between them of over 0.2 eV (0.87 on average) were 58% off, and 86% had the right sign. So rev-vdW-DF2 missed our pass mark (0.2 eV and 25%, with differences under 50% off and 85% right in sign). RPBE met it. Trends between faces are barely tested. No measured case had a halogen, a precursor or a large ligand, or was on Mo or a silicide.", "A random 162 steps were searched again on PET-MAD alone, about three times as hard and from another seed. In rev-vdW-DF2 its top was over 0.1 eV lower (about 14% of a typical barrier) in 24, and that much higher in 11. Only 10 of the lower ones were converged saddles that lead to the products, and those were at most 0.5 eV lower.", "As a test of the program alone, VASP made r²SCAN+rVV10 single points on the same structures for 1099 steps of smaller fragments without spin. Its barriers differed from our DFT code's by a mean 0.004 eV (0.6% of their mean size), and by at most 0.03."], "outcome": "The top is a saddle that was converged on DFT's forces, with a negative curvature along its mode. DFT relaxations from its two sides gave the structures before and after it. Those could stop at 0.05 eV/Å, so either may be a shelf and no true minimum. It's the highest point of a path of several stages, not all of which DFT followed. The reactants are still whole on both sides of this saddle, so it only changes how they're bound. A further search went on from there towards the products, and its top lies 0.91 eV lower in rev-vdW-DF2.", "top_above_the_reactants_eV": {"rev-vdW-DF2": 0.09, "r²SCAN+rVV10": 0.07, "optB88-vdW": 0.09, "RPBE": 0.2, "range": "0.13 eV, 116% of their mean size (0.02 eV without RPBE)"}, "top_above_the_free_molecule_eV": {"rev-vdW-DF2": -0.23, "r²SCAN+rVV10": -0.42, "optB88-vdW": -0.3, "RPBE": 0.32, "range": "0.74 eV, 233% of their mean size (0.19 eV without RPBE)", "signs": "differ, but only by RPBE's"}, "reaction_energy_eV": {"rev-vdW-DF2": -1.59, "r²SCAN+rVV10": -1.73, "optB88-vdW": -1.47, "RPBE": -1.3, "range": "0.43 eV, 28% of their mean size (0.26 eV without RPBE)", "signs": "agree"}, "rates": {"about": "By transition-state theory, at kT/h over the highest in free energy of the top and the two sides, with no tunnelling, diffusion or count of equivalent paths. Where two fragments meet, a constant is per site, and is to be multiplied by both coverages. The adsorbate's atoms vibrate harmonically on a rigid slab, with imaginary modes and those under 50 cm⁻¹ raised to that, which understates the entropy of what is loosely bound.", "°C": [200, 300, 400], "forward": {"rev-vdW-DF2_zero_point_change_to_the_top_eV": -0.03, "rev-vdW-DF2_prefactor_over_the_top_at_300_°C_per_s": "1.4e+12", "log10_rate_constant_per_s": {"rev-vdW-DF2": [11.5, 11.6, 11.7], "r²SCAN+rVV10": [11.7, 11.8, 11.9], "optB88-vdW": [11.4, 11.6, 11.7], "RPBE": [10.2, 10.6, 10.8], "range": [1.5, 1.2, 1.1], "range_without_RPBE": [0.3, 0.2, 0.2]}}, "backward": {"rev-vdW-DF2_zero_point_change_to_the_top_eV": 0.03, "rev-vdW-DF2_prefactor_over_the_top_at_300_°C_per_s": "2.2e+13", "log10_rate_constant_per_s": {"rev-vdW-DF2": [-4.9, -1.7, 0.5], "r²SCAN+rVV10": [-6.1, -2.7, -0.4], "optB88-vdW": [-3.7, -0.7, 1.4], "RPBE": [-3.1, -0.2, 1.8], "range": [3.0, 2.5, 2.2], "range_without_RPBE": [2.4, 2.0, 1.8]}}, "from_the_gas": {"about": "Of an ideal gas that is trapped at every collision, and then either leaves or takes this step, on 15 sites a nm².", "collisions_per_site_and_s_at_10_Pa": [7900.0, 7200.0, 6600.0], "log10_chance_per_collision": {"rev-vdW-DF2": [-0.6, -0.8, -0.9], "r²SCAN+rVV10": [0.0, 0.0, -0.1], "optB88-vdW": [-0.2, -0.3, -0.5], "RPBE": [-6.3, -5.5, -4.9], "range": [6.3, 5.5, 4.8], "range_without_RPBE": [0.6, 0.8, 0.8]}}}, "in_rev-vdW-DF2": {"apart": {"SiF4*": "no bond to the slab", "F*": "F to 1 Mo", "SiF3*": "F to 1 Mo (×3); Si to 7 Mo"}, "along_the_path": {"before": {"eV_against_the_top_on_the_structures_mesh": -0.05, "parting_Si2–F4_Å": 1.58, "bonded": "no bond to the slab"}, "top": {"eV_against_the_top_on_the_structures_mesh": 0.0, "parting_Si2–F4_Å": 1.61, "bonded": "no bond to the slab"}, "after": {"eV_against_the_top_on_the_structures_mesh": -0.92, "parting_Si2–F4_Å": 1.86, "bonded": "Si to 3 Mo; F to 1 Mo (×3)"}}, "at_the_top": {"bonds_to_the_slab_Å": "none, and the nearest contact is 2.62 Å", "own_bonds_Å": {"F1–Si2": 1.58, "Si2–F3": 1.61, "Si2–F4": 1.61, "Si2–F5": 1.61}, "bader_charge_e": -0.29, "bader_charges_e": {"F1": -0.83, "Si2": 3.22, "F3": -0.9, "F4": -0.89, "F5": -0.9}, "work_function_eV": {"clean": 4.27, "with_it": 4.39}, "largest_move_of_a_slab_atom_Å": 0.02, "wavenumbers_cm-1": "91i 35 36 49 80 81 201 201 235 364 365 648 880 880 895", "structure_Å": "F1 0.00 0.00 4.36; Si2 0.00 0.00 2.78; F3 -1.54 0.30 2.45; F4 1.03 1.19 2.45; F5 0.51 -1.48 2.44"}}, "notes": ["SiF4* is taken as it lands from the gas, with no full bond from its Si to the slab. A form with one may be much lower, and may be the one in which it lands on another face.", "In RPBE the reactant lies above the free molecule at this structure, so that method's rates here mean little."], "run_times": ["a search for a fragment's poses with the learned potential PET-MAD (89 atoms): 486 s on 16 vCPUs (AMD EPYC).", "a search for a step's saddles with the learned potential PET-MAD, 2 runs (89 atoms): 1,246 to 2,987 s each on 16 vCPUs (AMD EPYC, Intel Xeon).", "rev-vdW-DF2 search for a saddle and its ends in our DFT code, with the learned potential PET-MAD choosing the steps, 2 runs (89 atoms): 1,486 to 1,833 s each on 16 vCPUs (Intel Xeon).", "rev-vdW-DF2 relaxation of a slab in our DFT code (84 atoms): 71 s on 16 vCPUs (Intel Xeon).", "rev-vdW-DF2 single point on a slab in our DFT code, with a search for lower electronic states, 3 runs (84 to 89 atoms): 73 to 1,080 s each on 16 vCPUs (AMD EPYC, Intel Xeon).", "r²SCAN+rVV10 single point on a slab in our DFT code, with a search for lower electronic states, 2 runs (84 to 89 atoms): 220 to 385 s each on 16 vCPUs (AMD EPYC).", "optB88-vdW single point on a slab in our DFT code, with a search for lower electronic states, 2 runs (84 to 89 atoms): 62 to 70 s each on 16 vCPUs (AMD EPYC).", "RPBE single point on a slab in our DFT code, with a search for lower electronic states, 2 runs (84 to 89 atoms): 80 to 132 s each on 16 vCPUs (AMD EPYC).", "searches for saddles and their ends with a learned potential, and not DFT (89 atoms): 17 s on one shared H100.", "rev-vdW-DF2 force constants of an adsorbate by finite differences in our DFT code (89 atoms): 2,203 s on 16 vCPUs (Intel Xeon)."]}